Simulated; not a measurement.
{"formula": "Cr2(CN2)3", "space_group": "R-3c", "property": "magnetic ordering temperature, exchange couplings and magnons", "method": {"name": "r²SCAN fit to collinear orders' energies, with a classical Monte Carlo", "program": "The DFT code and UppASD 6.0.2", "known_error": "On insulators in our tests, it came within a quarter of the measured ordering temperature for 8 of 17, and was mostly too high."}, "notes": ["The couplings are from the energies of collinear orders, with the relaxed crystal held. 13 runs were made, in cells of up to 44 atoms. The k-meshes have 24 to 49 points.", "The Curie–Weiss temperature is much rougher than an ordering temperature, and can have the wrong sign where couplings compete.", "A coupling's neighbours are the number of such pairs that an atom of its first site has, on average.", "With the same couplings, quantum spins S would have mean-field and Curie–Weiss temperatures (S + 1)/S times as large as these classical ones.", "For Cr, Mn, Fe and Ni, r²SCAN's couplings are about 1.2 to 2.2 times too strong (judging by Alaei et al., arXiv:2504.15764). Classical spins order too low, which partly hides that in the temperature.", "The remaining notes are on the crystal's structure and ground state.", "r²SCAN can choose the wrong magnetic order, or give one to a crystal that really has none."], "caution": "Some of these results are doubtful; see the notes after them.", "structure": {"cell": {"a": 5.497, "c": 27.956}, "sites": [["Cr", "12c", 0, 0, 0.1653], ["C", "18e", 0.3166, 0, 0.25], ["N", "36f", 0.0018, 0.381, 0.5405]], "relaxed_in": "r²SCAN", "starting_structure": "a calculated one from the Materials Project"}, "values": {"curie_temperature_K": 200, "mean_field_temperature_K": 251, "curie_weiss_temperature_K": 251, "model_keeps_the_order": true, "magnon_bandwidth_meV": 68, "spin_wave_stiffness_meV_Å2": 144, "exchange_stiffness_pJ_per_m": 2.8, "mean_spins_with_what_they_induce_μB": {"Cr": 3.0}, "chief_couplings": [{"pair": "Cr–Cr", "distance_Å": 3.17, "neighbours": 3, "J_meV": 4.6}, {"pair": "Cr–Cr", "distance_Å": 4.74, "neighbours": 1, "J_meV": 11.0}, {"pair": "Cr–Cr", "distance_Å": 5.57, "neighbours": 3, "J_meV": 5.4}, {"pair": "Cr–Cr", "distance_Å": 5.64, "neighbours": 6, "J_meV": 4.0}]}, "ground_state": {"method": "r²SCAN", "program": "dft", "energy_above_hull_meV_per_atom": 51, "magnetic_order": "ferromagnetic"}, "notes_on_the_results": {"notes": ["They are fitted to E = −Σ J e·e over pairs of unit vectors, so a positive J favours parallel spins. There are 7 couplings, out to 7.3 Å, which take in those of longer bonds. Of the couplings, 3 are too small to tell from none, and taken as none. The fit misses the energies by 0.57 meV per spin, where those energies span 52 meV per spin. So large a misfit could hide weak couplings that matter, so the results are rough.", "All of one atom's couplings add up to: Cr +65.0 meV.", "In the model this order is stable against every small turn, so no spiral, canting or other order lies lower.", "The magnons are from linear spin-wave theory without anisotropy. Their stiffness is the geometric mean of three principal values that run from 91 to 370 meV Å².", "The remaining notes are on the crystal's structure and ground state.", "Without a U, the gap in r²SCAN of a compound with moments on an open d shell can be several times too narrow."]}, "run_times": {"this_property": ["r²SCAN single point, 4 runs (22 atoms, 49 k-points, spin-polarised): 26 to 51 s each on 4 vCPUs (Intel Xeon), summing to 2.6 min.", "r²SCAN single point, 9 runs (44 atoms, spin-polarised): from 14 s to 33 s (both of those: 25 k-points) on 16 vCPUs (AMD EPYC), summing to 3.6 min.", "UppASD, classical Heisenberg Monte Carlo temperature scan with the model's ground state and spin waves (4 spins and 26 couplings per cell, supercells of some thousands of spins): 17 s on 16 vCPUs (Intel Xeon).", "Together these used 73 vCPU-minutes."]}}